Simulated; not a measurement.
{"formula": "BiB3O6", "space_group": "C2", "property": "Seebeck coefficient against doping and temperature", "of": {"carriers": "electrons"}, "method": {"name": "Boltzmann equation at a constant relaxation time, on r²SCAN's bands with spin–orbit coupling", "program": "The DFT code and BoltzTraP2 26.3.1", "known_error": "In our only tests with gaps over 1 eV in r²SCAN, on three oxides and TiCoSb, whose gaps reach 2.2 eV, it fell short of all 14 measured coefficients, typically by a third."}, "notes": ["BoltzTraP2 interpolated the bands from 328 k-points that symmetry leaves distinct, and misses further points near the edges by about 1 meV.", "Each mass is that of one parabolic band with as many electrons and the same conductivity or Seebeck coefficient.", "The values without an axis are for grains of all orientations side by side. In so low a symmetry the axes are the conductivity's principal ones, which are found anew at each doping and temperature.", "While one sign of carrier conducts, the coefficient depends on how the relaxation time changes with energy, and not on its length. The second set of values has scattering in proportion to the density of states, which in doped crystals missed measurements by more, nearly always falling short, and sometimes had the wrong sign.", "The highest power factor is sought among the dopings of 10¹⁷ to 10²¹ per cm³ that give the coefficient the carriers' own sign, and leave the Fermi level within 0.5 eV of the gap.", "Doping only moves the Fermi level in the static crystal's bands, which is crude at 10²¹ per cm³. Phonon drag and polarons are left out, and whether the crystal can be so doped or so heated isn't calculated.", "The remaining notes are on the crystal's structure and ground state.", "A real form can lie above another if it is made at high pressure or temperature. DFT can also misrank two forms, as r²SCAN puts rutile above anatase, and hcp Co above bcc.", "With spin–orbit coupling a gap in r²SCAN is usually too narrow, so it needn't be nearer the real one than the gap without."], "values": {"net_doping_per_cm3": [1e+18, 1e+19, 1e+20, 1e+21], "seebeck_coefficient_microvolt_per_K": {"300 K": [-546, -349, -163, -58], "600 K": [-649, -451, -259, -110], "900 K": [-716, -518, -323, -149]}, "seebeck_coefficient_with_scattering_by_density_of_states_microvolt_per_K": {"300 K": [-502, -306, -119, 22], "600 K": [-582, -384, -189, -20], "900 K": [-641, -443, -247, -69]}, "seebeck_coefficient_by_axis_microvolt_per_K": {"best conducting": {"300 K": [-540, -343, -154, -39], "600 K": [-629, -431, -238, -81], "900 K": [-689, -491, -295, -118]}, "second": {"300 K": [-560, -363, -174, -68], "600 K": [-668, -470, -278, -127], "900 K": [-736, -538, -342, -164]}, "third": {"300 K": [-549, -353, -175, -83], "600 K": [-676, -479, -289, -140], "900 K": [-747, -549, -354, -176]}}, "conductivity_over_relaxation_time_1e18_per_ohm_m_s": {"300 K": [0.016, 0.16, 1.5, 9.9], "600 K": [0.012, 0.12, 1.2, 8.1], "900 K": [0.0087, 0.086, 0.84, 6.5]}, "conductivity_over_relaxation_time_by_axis_1e18_per_ohm_m_s": {"best conducting": {"300 K": [0.029, 0.29, 2.7, 14], "600 K": [0.02, 0.19, 1.8, 11], "900 K": [0.012, 0.12, 1.2, 7.9]}, "second": {"300 K": [0.011, 0.11, 1.1, 8.1], "600 K": [0.0093, 0.093, 0.9, 6.9], "900 K": [0.0072, 0.071, 0.7, 5.8]}, "third": {"300 K": [0.0095, 0.095, 0.89, 7.8], "600 K": [0.0081, 0.081, 0.79, 6.7], "900 K": [0.0066, 0.066, 0.65, 5.6]}}, "fermi_level_above_the_conduction_band_bottom_eV": {"300 K": [-0.1, -0.04, 0.03, 0.18], "600 K": [-0.27, -0.15, -0.02, 0.14], "900 K": [-0.47, -0.29, -0.11, 0.1]}, "conductivity_mass_in_electron_masses": {"300 K": [1.7, 1.7, 1.8, 2.8], "600 K": [2.3, 2.3, 2.4, 3.5], "900 K": [3.2, 3.3, 3.4, 4.4]}, "seebeck_mass_in_electron_masses": {"300 K": [1.5, 1.5, 1.5, 2.0], "600 K": [1.7, 1.7, 1.7, 2.0], "900 K": [1.9, 1.9, 1.9, 2.0]}, "highest_power_factor_over_relaxation_time_1e10_W_per_m_K2_s": {"300 K": 4.1, "600 K": 10, "900 K": 15}, "doping_at_that_power_factor_per_cm3": {"300 K": 1e+20, "600 K": 5e+20, "900 K": 7e+20}, "seebeck_coefficient_at_that_power_factor_microvolt_per_K": {"300 K": -152, "600 K": -147, "900 K": -170}, "gap_of_these_bands_eV": 3.99}, "structure": {"cell": {"a": 7.09, "b": 5.079, "c": 6.546, "beta": 105.24}, "sites": [["Bi", "2a", 0, 0, 0], ["B", "2b", 0, 0.7148, 0.5], ["B", "4c", 0.2485, 0.5587, 0.3051], ["O", "4c", 0.0928, 0.8897, 0.6829], ["O", "4c", 0.1478, 0.5491, 0.4519], ["O", "4c", 0.2084, 0.7034, 0.1227]], "relaxed_in": "r²SCAN", "starting_structure": "a measured one from the Crystallography Open Database"}, "ground_state": {"method": "r²SCAN", "program": "dft", "energy_above_hull_meV_per_atom": 12, "magnetic_order": "none"}, "notes_on_the_results": {"notes": ["The bands have a gap of 3.99 eV, against a gap of 4.42 eV without spin–orbit coupling.", "Within 0.3 eV of their bottom, the conduction bands have minima at a point near k = (0, 0.1, 0.5) (one valley, in one spin–orbit branch) and at a point near k = (0.75, 0, −0.17) (2 valleys, in one spin–orbit branch, 0.22 eV higher). Here k is in the reciprocal axes of the conventional cell. Valleys with a barrier of under 15 meV between them count as one. Where the coupling parts the spins, a valley that is named for a point may lie beside it.", "The remaining notes are on the crystal's structure and ground state.", "The crystal lies 12 meV per atom above another structure of this formula, one from the Materials Project in space group Pca2_1.", "Without spin–orbit coupling, a wide gap in r²SCAN of an oxide of Bi is typically within about 10% of the measured edge of absorption."]}, "run_times": {"this_property": ["r²SCAN+SOC single point with band energies, 3 runs (10 atoms, 96 k-points): from 8 s (bands at 5 k-points) to 29 s (bands at 250 k-points) on 16 vCPUs (AMD EPYC), summing to 53 s.", "BoltzTraP2, band interpolation and Boltzmann transport (10 atoms, 12 bands, 328 irreducible k-points): 15 s on 4 vCPUs (AMD EPYC).", "BoltzTraP2, band interpolation and search for valleys (10 atoms, 12 bands, 328 irreducible k-points): 8 s on 4 vCPUs (AMD EPYC).", "Together these used 16 vCPU-minutes."]}}